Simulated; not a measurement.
{"formula": "TmIn", "space_group": "Pm-3m", "property": "orbital make-up of the electronic states", "method": {"name": "r²SCAN, with Löwdin's projections of the states", "program": "our DFT code", "known_error": "In our tests on 61 crystals, our DFT code and VASP agreed within 0.05 eV on a centre and 1 point on a share nine times in ten, but another choice of orbitals often changes a share by 10 to 60% of itself, and typically moves a centre by 0.1 eV, or by 0.3 for an early metal's d and 0.7 for a metal's p."}, "notes": ["Our DFT code projects the states on free atoms' orbitals, made orthogonal by Löwdin's method, and our own script averages over energy, so counts and shares are approximate.", "A shell's centre is the mean energy of the middle 80% of its filled states, over all its element's atoms, and its marks are the means around their 10% and 90% points. Its count includes its share of the bonds, so a formally empty shell has one too.", "Energies are from the Fermi level, and states are counted down to −17 eV. A shell may have gaps between its marks, so its centre is a mean and needn't be a level. Weight in a distant band can pull a mark far out, and the centre too.", "Densities of states are of both spins, and are converged to about 5%, except beside narrow peaks and in dips. Those at the Fermi level are averaged over about 0.1 eV, so beside a steep edge they take in its tail.", "The rest of the states lies in shells that aren't named, such as most elements' outer s, or in no orbital, as between the atoms. Most metals' empty p shells aren't projected on, so their neighbours' counts and shares take in part of that weight.", "The d shell of Tm is wide enough to take in part of the neighbours' states, so its weight in the filled states and at the Fermi level can be too high.", "These states are calculated without spin–orbit coupling, which would split In 5p.", "The remaining notes are on the crystal's structure and ground state.", "A real form can lie above another if it is made at high pressure or temperature. DFT can also misrank two forms, as r²SCAN puts rutile above anatase, and hcp Co above bcc.", "Tm is calculated as trivalent, with its 4f electrons held in the core, so their moment and levels are left out. Its PAW file is pslibrary's, regenerated with an added f projector that was set by agreement with VASP."], "values": {"filled_shells": {"Tm 5d": {"electrons_per_atom": 2.1, "centre_eV": -2.25, "lower_mark_eV": -6.0, "upper_mark_eV": -0.3}, "In 5s": {"electrons_per_atom": 1.1, "centre_eV": -6.08, "lower_mark_eV": -7.8, "upper_mark_eV": -3.0}, "In 5p": {"electrons_per_atom": 2.2, "centre_eV": -2.57, "lower_mark_eV": -6.0, "upper_mark_eV": -0.8}}, "states_at_the_fermi_level_per_eV_per_atom": 0.5, "mean_states_per_eV_per_atom_in_ranges_from_the_fermi_level": {"−1.5 to 0 eV": 0.51, "−0.3 to 0 eV": 0.5, "0 to 0.3 eV": 0.52, "0 to 1.5 eV": 0.95}, "shares_at_the_fermi_level_percent": {"Tm 5d": 64, "In 5p": 21, "In 5s": 6, "the rest": 9}, "states_at_the_fermi_level_per_eV_per_atom_of_its_element": {"Tm 5d": 0.64, "In 5s": 0.064, "In 5p": 0.21}}, "structure": {"cell": {"a": 3.694}, "sites": [["Tm", "1a", 0, 0, 0], ["In", "1b", 0.5, 0.5, 0.5]], "relaxed_in": "r²SCAN", "starting_structure": "a measured one from the Crystallography Open Database"}, "ground_state": {"method": "r²SCAN", "program": "our DFT code", "energy_above_hull_meV_per_atom": 17, "magnetic_order_without_4f_moments": "none"}, "notes_on_the_results": {"notes": ["Within 1.5 eV of the Fermi level the density of states, per eV and atom and averaged over about 0.1 eV, is highest (1.47) at +0.85 eV. Within 1.5 eV of the Fermi level it is lowest (0.48) at −0.80 eV.", "The remaining notes are on the crystal's structure and ground state.", "The crystal lies 17 meV per atom above another structure of this formula, one built by analogy with a form of LuIn, in space group P4/mmm."]}, "run_times": {"this_property": ["Our DFT code, r²SCAN single point with density of states (2 atoms, 10×10×10 k-mesh, 18×18×18 k-mesh for the density of states): 7 s on 4 vCPUs (AMD EPYC)."]}}